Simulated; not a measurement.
{"formula": "Li3Ca2USe6", "space_group": "C2/m", "property": "refractive index and optical absorption", "method": {"name": "r²SCAN by independent particles, moved to HSE06's gap, without excitons, local fields, phonons or spin–orbit coupling", "program": "dft", "known_error": "We have no test on magnets, and in our tests on 54 other crystals with direct gaps over 1.2 eV, it missed the refractive index measured below the gap by 3% on average."}, "notes": ["In a magnet one shift for all transitions is crude, and those within an ion's own shell, which colour many such crystals, are missing. With uranium, spin–orbit coupling could lower the edge by anything from almost nothing to about 1.2 eV, and no value from this spectrum is corrected for that. If p, d or f levels of uranium form a band edge, spin–orbit coupling mixes them, which can brighten a weak or forbidden transition, though not one that parity forbids. r²SCAN misplaces the f levels of uranium, so the transitions from or to them are unreliable.", "Spin–orbit coupling, which is left out, splits a partly filled f shell, and may change the gap and this spectrum markedly.", "The onsets share the error of HSE06's gap. We have no test on such magnets, and in our tests on four magnetic dioxides of actinides HSE06 missed the measured gap by 0.3 eV on average.", "The remaining notes are on the crystal's structure and ground state.", "A partly filled 5f shell has several states in r²SCAN, and a calculation can end in one that is up to 0.1 eV per atom above the lowest, with another gap and another ranking of the magnetic orders.", "The ground state's moments on uranium are the spins alone, without the orbital moments that spin–orbit coupling brings. The real moments on uranium, and their order, may be quite different, or they may vanish.", "r²SCAN puts the filled 5f levels of uranium too high and the empty ones too low, so the real gap may be much wider than r²SCAN's.", "With spin–orbit coupling a gap in r²SCAN is usually too narrow, so it needn't be nearer the real one than the gap without.", "r²SCAN can choose the wrong magnetic order, or give one to a crystal that really has none."], "caution": "The crystal's structure or ground state is in some doubt; see the notes after the results.", "structure": {"cell": {"a": 7.102, "b": 12.372, "c": 6.859, "beta": 109.79}, "sites": [["Li", "2a", 0, 0, 0], ["Li", "4g", 0, 0.3479, 0], ["Ca", "4h", 0, 0.1683, 0.5], ["U", "2d", 0, 0.5, 0.5], ["Se", "4i", 0.2631, 0, 0.7463], ["Se", "8j", 0.2395, 0.3431, 0.7538]], "relaxed_in": "r²SCAN", "starting_structure": "a calculated one from the Alexandria database"}, "values": {"refractive_index_at_long_wavelengths": 2.41, "electronic_permittivity": 5.82, "refractive_index_at_589_nm": 2.64, "refractive_index_at_589_nm_by_polarisation": {"nearly perpendicular to the ab plane": 2.63, "along b": 2.64, "at 9° from a": 2.65}, "birefringence_at_long_wavelengths": 0.023, "birefringence_at_589_nm": 0.021, "abbe_number": null, "onset_of_direct_absorption_at_1_per_μm_eV": 2.62, "onset_above_band_gap_eV": 0.27, "onset_of_direct_absorption_at_10_per_μm_eV": 2.77, "direct_absorption_at_589_nm_per_μm": 0, "efficiency_of_an_ideal_solar_cell_0.5_μm_thick_by_direct_absorption_percent": 10.4}, "ground_state": {"method": "r²SCAN", "program": "dft", "energy_above_hull_meV_per_atom": 0, "magnetic_order": "antiferromagnetic"}, "notes_on_the_results": {"notes": ["Every transition is moved up by 0.91 eV, which makes the least direct gap 2.37 eV, as in HSE06. That is also its band gap, to within 0.02 eV.", "The transition across r²SCAN's least direct gap is forbidden or nearly so: its Kane energy 2|p|²/m is under 0.01 eV. No transition at that point up to 3.0 eV higher has a mean Kane energy of 1 eV.", "The polarisations' onsets lie close together: their spread, from where one reaches 1 per μm to where all do, is 0.05 eV.", "Up to 9 eV, the mean ε₂, smoothed by 0.1 eV, has peaks of 4.7 at 3.3 eV, 6.1 at 5.6 eV and 8.2 at 7.8 eV.", "The mean index rises by 0.3096 from 656 to 486 nm, for an Abbe number of 5.3, which doesn't count, since the crystal absorbs at or near those wavelengths.", "Sunlight (AM1.5G) offers 8.2 mA/cm² above the band gap of 2.35 eV, of which a film 500 nm thick on a mirror, with no reflection at its front, absorbs 5.5. With only the radiative loss of a perfect absorber with that gap, a film's efficiency would be 10.4%.", "The remaining notes are on the crystal's structure and ground state.", "The ground state's band edges weren't searched for again with spin–orbit coupling, so its gap with that may be too wide."]}, "run_times": {"this_property": ["HSE06 single point with band energies, 2 runs (24 atoms, 12 k-points, bands at 7 k-points, spin-polarised): 16 to 19 min each on 16 vCPUs (Intel Xeon).", "PBEsol+U single point, with its SCF unconverged (24 atoms, 9 k-points, spin-polarised): 98 s on 4 vCPUs (Intel Xeon).", "PBEsol+U single point, 2 runs (24 atoms, 9 k-points, spin-polarised): 26 s to 4.4 min each on 4 vCPUs (Intel Xeon).", "PBEsol+U search for the lowest filling of the orbitals (24 atoms, 9 k-points, spin-polarised, light settings): 72 s on 4 vCPUs (Intel Xeon).", "r²SCAN single point with independent-particle optics, 2 runs (24 atoms, 80 k-points, spin-polarised): 49 s (1 k-point for the optics, 79 empty bands) and 28 min (149 empty bands, k·p interpolation between the k-points) on 16 vCPUs (AMD EPYC).", "Together these used 18 vCPU-hours."]}}